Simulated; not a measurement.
{"formula": "Ta2TeSe8", "space_group": "I422", "property": "relaxed structure and formation energy", "method": {"name": "r²SCAN+rVV10", "program": "dft", "known_error": "On crystals of molecules or chains in our tests, it missed measured formation enthalpies by 0.07 eV per atom and volumes by 3% on average. Its competing phases and elements may have used any of our builds. Put on one zero, their energies agreed within 0.13 meV per atom in nine of ten, but about one magnetic run in fifty ended in another state."}, "notes": ["A learned potential took the relaxation's first steps, and DFT finished it. No distortion of lower symmetry was looked for, except any that an order of spins or orbitals brings, so the crystal may be unstable against one.", "The values with spin–orbit coupling rest on a further run, with no atom moved. All the others leave it out.", "The hull is built from a list of measured and predicted phases of these elements, in the same method. Most of those were relaxed by a learned potential and then loosely by DFT, which in a few left the potential's cell as it was.", "In our tests the cohesive energies of 22 transition metals missed by 0.4 eV per atom on average, and a compound carries its elements' errors in proportion.", "A label such as Ta1 counts that element's sites, in the structure's order.", "The formation energy is relative to bcc Ta, trigonal Te and trigonal Se.", "Our list of phases has no other structure of this formula, so none was compared."], "caution": "Some of these results are doubtful; see the notes after them.", "structure": {"cell": {"a": 9.497, "c": 12.76}, "sites": [["Ta", "4c", 0, 0.5, 0], ["Ta", "4d", 0, 0.5, 0.25], ["Te", "4e", 0, 0, 0.1067], ["Se", "16k", 0.0475, 0.2834, 0.369], ["Se", "16k", 0.1204, 0.3096, 0.8811]], "relaxed_in": "r²SCAN+rVV10", "before_relaxation": {"source": "a guess, made by putting other elements into another crystal's structure, and relaxing or resizing it with learned potentials", "space_group": "I422", "cell": {"a": 9.628, "c": 12.92}, "sites": [["Ta", "4c", 0, 0.5, 0], ["Ta", "4d", 0, 0.5, 0.25], ["Te", "4e", 0, 0, 0.1049], ["Se", "16k", 0.0478, 0.2872, 0.3695], ["Se", "16k", 0.1207, 0.3143, 0.8805]]}}, "values": {"formation_energy_eV_per_atom": -0.542, "energy_above_hull_meV_per_atom": 16, "cohesive_energy_eV_per_atom": 4.25, "band_gap_eV": 0.0, "states_at_fermi_level_per_eV_per_atom": 0.08, "unenhanced_sommerfeld_coefficient_mJ_per_K2_per_mol_of_atoms": 0.2, "density_g_per_cm3": 6.47, "volume_Å3_per_atom": 26.16, "magnetic_order": "none", "formation_energy_with_spin_orbit_eV_per_atom": -0.537, "band_gap_with_spin_orbit_eV": 0.0, "states_at_fermi_level_with_spin_orbit_per_eV_per_atom": 0.09, "dimensions_of_bonding": 1, "is_polar": false, "nearest_neighbours_Å": {"Se–Se": 2.44, "Ta–Se": 2.6, "Te–Te": 2.72}, "neighbours": {"Ta1": "8 Se (4 at 2.62 and 4 at 2.69 Å) and 2 Ta at 3.19 Å", "Ta2": "8 Se (4 at 2.60 and 4 at 2.72 Å) and 2 Ta at 3.19 Å", "Te": "1 Te at 2.72 Å and 4 Se at 3.16 Å", "Se1": "1 Se at 2.44 Å and 2 Ta at 2.60 and 2.69 Å", "Se2": "1 Se at 2.44 Å, 2 Ta at 2.62 and 2.72 Å and 1 Te at 3.16 Å"}, "lowest_mixture_of_other_formulas": [{"formula": "TaSe3", "space_group": "P2_1/m", "share_of_atoms": 0.727, "formation_energy_eV_per_atom": -0.762, "structure_is_from": "the Materials Project"}, {"formula": "TeSe2", "space_group": "C2", "share_of_atoms": 0.273, "formation_energy_eV_per_atom": -0.014, "structure_is_from": "the Materials Project"}], "energy_above_that_mixture_meV_per_atom": 16}, "notes_on_the_results": {"notes": ["The states at the Fermi level are averaged over about 0.1 eV. Its bands overlap so little that this average may be what gives it most of them, so they and the Sommerfeld coefficient are only rough.", "Through its 8 Se, each Ta shares faces with 2 Ta. That count leaves out Te.", "The strongest bonds, judged by their lengths, form chains and separate Te₂ groups, and the shortest contact between those is Te–Se at 3.16 Å.", "The relaxed crystal is itself among the listed phases, one built by analogy with a form of Ta₂Se₈I.", "No lower state came from starting with parallel spins.", "It has no gap, as the valence and conduction bands overlap, by at least 0.13 eV.", "With spin–orbit coupling it has no gap, as the valence and conduction bands overlap by at least 0.13 eV. Without it there is none, as they overlap by at least 0.13 eV. The two overlaps come from different k-points, so a change in them needn't all be the coupling's.", "Its bands, in r²SCAN+rVV10, touch or overlap only slightly, and that functional can close a real gap."]}, "run_times": {"relaxation_and_ground_state": ["The learned potential PET-MAD, first guess at the structure, which DFT may not use (22 atoms): 13 s on 4 vCPUs (AMD EPYC).", "r²SCAN+rVV10 single point, 2 runs (22 atoms): 33 s (16 k-points, spin-polarised) and 38 s (4×4×4 k-mesh) on 4 vCPUs (AMD EPYC).", "r²SCAN+rVV10 single point, 3 runs (22 atoms, 75 k-points, light settings): from 11 s to 20 s (spin-polarised) on 16 vCPUs (AMD EPYC), summing to 51 s.", "r²SCAN+rVV10 relaxation, 2 runs (22 atoms): 26 s (3×3×3 k-mesh, 7 steps) and 54 s (192 k-points, 5 steps) on 16 vCPUs (AMD EPYC).", "r²SCAN+rVV10 single point with band energies, 4 runs (22 atoms, 75 k-points): from 19 s (bands at 14 k-points) to 1.8 min (bands at 148 k-points) on 16 vCPUs (AMD EPYC), summing to 3.2 min.", "r²SCAN+rVV10 single point with density of states (22 atoms, 45 k-points, 360-point k-mesh for the density of states): 53 s on 16 vCPUs (AMD EPYC).", "r²SCAN+rVV10+SOC single point with density of states (22 atoms, 45 k-points, 360-point k-mesh for the density of states): 12 min on 16 vCPUs (AMD EPYC).", "r²SCAN+rVV10+SOC single point with band energies (22 atoms, 45 k-points, bands at 12 k-points): 59 s on 16 vCPUs (AMD EPYC).", "Together these used 5.1 vCPU-hours."]}}